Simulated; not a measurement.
{"formula": "AgCu2SbTe4", "space_group": "I-42m", "property": "plasma frequency and Fermi velocity", "method": {"name": "r²SCAN+rVV10", "program": "The DFT code and BoltzTraP2 26.3.1", "known_error": "In our tests on 28 metals, its plasma frequencies missed the measured ones by 13% in the median and were mostly too high, most of all in the magnets Fe and FeSn, at 1.7 and 2.6 times the measured."}, "notes": ["BoltzTraP2 interpolated the bands from 1590 irreducible k-points. The sums over the Fermi surface are at 300 K, without spin–orbit coupling. The plasma frequency is Drude's, unscreened. All electrons are taken to have one mean free path λ, which isn't calculated. Correlations that make electrons heavier are left out.", "The remaining notes are on the crystal's structure and ground state.", "r²SCAN+rVV10 puts Cu's and Ag's filled d levels too high, so such a compound's gap is typically 0.6 to 1.1 eV too narrow, and can close."], "caution": "Some of these results are doubtful; see the notes after them.", "values": {"plasma_frequency_eV": 1.14, "rms_fermi_velocity_1e5_m_per_s": 3.41, "resistivity_times_mean_free_path_1e-16_ohm_m2": 134, "lowest_plasma_frequency_eV": 1.12, "highest_plasma_frequency_eV": 1.15, "resistivity_times_mean_free_path_along_best_axis_1e-16_ohm_m2": 134, "resistivity_times_mean_free_path_along_worst_axis_1e-16_ohm_m2": 135}, "structure": {"cell": {"a": 6.182, "c": 12.149}, "sites": [["Ag", "2a", 0, 0, 0], ["Cu", "4d", 0, 0.5, 0.25], ["Sb", "2b", 0, 0, 0.5], ["Te", "8i", 0.2465, 0.2465, 0.1418]], "relaxed_in": "r²SCAN+rVV10", "starting_structure": "a calculated one from the Alexandria database"}, "ground_state": {"method": "r²SCAN+rVV10", "program": "dft", "energy_above_hull_meV_per_atom": 43, "magnetic_order": "none"}, "notes_on_the_results": {"notes": ["The plasma frequency is 1.15 eV in the ab plane and 1.12 along c, with a root mean square of 1.14.", "The resistivity times λ is 134 × 10⁻¹⁶ Ω m² in the ab plane and 135 along c, with a harmonic mean of 134.", "In this method it has few carriers, whose number rests on a slight overlap of the bands, so these figures are only rough."]}, "run_times": {"this_property": ["r²SCAN+rVV10 single point with band energies (8 atoms, 200 k-points, bands at 46 k-points): 27 s on 4 vCPUs (AMD EPYC).", "r²SCAN+rVV10 single point with band energies, 7 runs (8 atoms, 200 k-points): from 13 s (bands at 100 k-points) to 47 s (bands at 795 k-points) on 16 vCPUs (AMD EPYC), summing to 3.0 min.", "BoltzTraP2, band interpolation and Boltzmann transport, 4 runs (8 atoms, 4 bands): from 3 s (46 irreducible k-points) to 19 s (1,590 irreducible k-points) on 4 vCPUs (AMD EPYC), summing to 29 s.", "Together these used 53 vCPU-minutes."]}}